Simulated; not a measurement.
{"formula": "SrGe2F6", "space_group": "C2/m", "property": "Bader charges", "method": {"name": "r²SCAN+rVV10, with Bader's analysis of the density", "program": "our DFT code", "known_error": "In our tests on over 100 crystals, our DFT code's and VASP's mean charges of an element differed by 0.01 e in the median, and by about 0.3 e at most, in perchlorates, where our DFT code's match a calculation with all the electrons."}, "notes": ["A Bader charge is not an oxidation state: in a salt it's usually smaller, and in an alloy it also counts how the atoms share the space.", "Our own script averages the atoms' charges, and gives any maximum of the density on a bond between two like atoms of a non-metal or metalloid to those atoms.", "The remaining notes are on the crystal's structure and ground state.", "The gap of a halide in r²SCAN+rVV10 is typically 25 to 35% too narrow, by our tests."], "caution": "The crystal's structure or ground state is in some doubt; see the notes after the results.", "values": {"mean_charges_e": {"Sr": 1.76, "Ge": 1.48, "F": -0.79}, "mean_basin_volumes_Å3": {"Sr": 16.9, "Ge": 19.1, "F": 14.8}}, "structure": {"cell": {"a": 9.861, "b": 6.725, "c": 4.412, "beta": 79.77}, "sites": [["Sr", "2a", 0, 0, 0], ["Ge", "4i", 0.3339, 0, 0.4411], ["F", "4i", 0.1417, 0, 0.4185], ["F", "8j", 0.1388, 0.3026, 0.8517]], "relaxed_in": "r²SCAN+rVV10", "starting_structure": "a calculated one from the Alexandria database"}, "ground_state": {"method": "r²SCAN+rVV10", "program": "our DFT code", "energy_above_hull_meV_per_atom": 96, "magnetic_order": "none"}, "notes_on_the_results": {"notes": ["The remaining notes are on the crystal's structure and ground state.", "The crystal's relaxation moved far from the starting structure.", "The crystal's strongest bonds, judged by their lengths, formed layers before its relaxation, and now form a three-dimensional network."]}, "run_times": {"this_property": ["Our DFT code, r²SCAN+rVV10 single point with Bader charges (9 atoms, 288 k-points): 18 s on 4 vCPUs (AMD EPYC)."]}}